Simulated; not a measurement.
{"formula": "Na3Bi2SbTe6", "space_group": "C2/m", "property": "Bader charges", "method": {"name": "r²SCAN+rVV10, with Bader's analysis of the density", "program": "our DFT code", "known_error": "In our tests on over 100 crystals, our DFT code's and VASP's mean charges of an element differed by 0.01 e in the median, and by about 0.3 e at most, in perchlorates, where our DFT code's match a calculation with all the electrons."}, "notes": ["A Bader charge is not an oxidation state: in a salt it's usually smaller, and in an alloy it also counts how the atoms share the space.", "Our own script averages the atoms' charges, and gives any maximum of the density on a bond between two like atoms of a non-metal or metalloid to those atoms.", "The values leave out spin–orbit coupling.", "The remaining notes are on the crystal's structure and ground state.", "The ground state's two gaps alone don't show whether spin–orbit coupling has inverted the bands.", "Without spin–orbit coupling, the gap in r²SCAN+rVV10 of a compound of Pb, Bi or Po can be far wider than the real one, as it is in PbTe and Bi₂Te₃.", "With spin–orbit coupling a gap in r²SCAN+rVV10 is usually too narrow, unless the bands are inverted, so it needn't be nearer the real one than the gap without."], "values": {"mean_charges_e": {"Na": 0.84, "Bi": 0.88, "Sb": 0.74, "Te": -0.84}, "mean_basin_volumes_Å3": {"Na": 10.3, "Bi": 26.2, "Sb": 25.0, "Te": 45.7}}, "structure": {"cell": {"a": 7.672, "b": 13.288, "c": 7.932, "beta": 108.79}, "sites": [["Na", "2a", 0, 0, 0], ["Na", "4g", 0, 0.3311, 0], ["Bi", "4h", 0, 0.1662, 0.5], ["Sb", "2d", 0, 0.5, 0.5], ["Te", "4i", 0.2521, 0, 0.7385], ["Te", "8j", 0.2431, 0.3363, 0.7384]], "relaxed_in": "r²SCAN+rVV10", "starting_structure": "a calculated one from the Alexandria database"}, "ground_state": {"method": "r²SCAN+rVV10", "program": "our DFT code", "energy_above_hull_meV_per_atom": 1, "magnetic_order": "none"}, "run_times": {"this_property": ["Our DFT code, r²SCAN+rVV10 single point with Bader charges (12 atoms, 96 k-points): 7 s on 16 vCPUs (AMD EPYC)."]}}